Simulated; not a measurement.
{"formula": "Zn2MnI6", "space_group": "C2/m", "property": "magnetic ground state among collinear orders", "method": {"name": "r²SCAN+U+rVV10 (U = 1.7 eV on Mn)", "program": "dft", "known_error": "On oxides and halides with a U in our tests, it told rightly whether a magnet has a net moment or is an antiferromagnet in 158 of 184, missed measured ordered moments by 0.3 μB on average, and gave an order to 10 of 11 that really have none. Its competing phases and elements may have used any of our builds. Put on one zero, their energies agreed within 0.13 meV per atom in nine of ten, but about one magnetic run in fifty ended in another state."}, "notes": ["The moments are spins alone, and a site's is that within a sphere whose radius is about 0.4 of its atom's shortest bond.", "A label such as I3 counts that element's sites, in the structure's order.", "The values with spin–orbit coupling rest on a further run, with no atom moved and the spins started along c. All the others leave it out.", "In our tests on five chlorides and bromides, the gap in r²SCAN with a U was up to 1.5 eV too narrow."], "caution": "Some of these results are doubtful; see the notes after them.", "structure": {"cell": {"a": 16.013, "b": 4.106, "c": 11.437, "beta": 121.56}, "sites": [["Zn", "4i", 0.4475, 0, 0.3299], ["Mn", "2a", 0, 0, 0], ["I", "4i", 0.1117, 0, 0.8409], ["I", "4i", 0.3675, 0, 0.4795], ["I", "4i", 0.3704, 0, 0.8311]], "relaxed_in": "r²SCAN+U+rVV10 (U = 1.7 eV on Mn)", "starting_structure": "a calculated one from the Alexandria database"}, "values": {"magnetic_order": "antiferromagnetic", "kind_of_order_is_decided_in_this_method": false, "net_moment_μB_per_formula_unit": 0.0, "site_moments_μB": {"Mn": [4.6, -4.6], "I3": [0.04, -0.04]}, "with_spin_orbit": {"sizes_of_spin_moments_μB": {"Mn": 4.6}}, "without_it_on_the_same_k_points": {"sizes_of_spin_moments_μB": {"Mn": 4.6}}, "list_of_orders": [{"order": "the ground state's order (spins opposed in none of the Mn–Mn pairs at 4.11 Å, all at 8.27 Å and none at 10.17 Å)", "energy_meV_per_magnetic_atom": -0.4}, {"order": "spins opposed in none of the Mn–Mn pairs at 4.11 Å, all at 8.27 Å and half at 10.17 Å", "energy_meV_per_magnetic_atom": -0.4}, {"order": "spins opposed in none of the Mn–Mn pairs at 4.11 Å, all at 8.27 Å and all at 10.17 Å", "energy_meV_per_magnetic_atom": -0.4}, {"order": "spins opposed in none of the Mn–Mn pairs at 4.11 Å, none at 8.27 Å and all at 10.17 Å", "energy_meV_per_magnetic_atom": -0.1}, {"order": "parallel spins", "energy_meV_per_magnetic_atom": 0}, {"order": "spins opposed in all of the Mn–Mn pairs at 4.11 Å, half at 8.27 Å and half at 10.17 Å", "energy_meV_per_magnetic_atom": 8.5}]}, "ground_state": {"method": "r²SCAN+U+rVV10", "program": "dft", "energy_above_hull_meV_per_atom": 41}, "notes_on_the_results": {"notes": ["By their coarse meshes of k-points, the list's energies can be several meV off.", "The crystal's relaxation began in space group P-1 with 9 atoms in the primitive cell, and ended within 0.03 Å of the higher symmetry of space group C2/m.", "The magnetic order is undecided, since the lowest states are too close to rank with confidence. One of them has a net moment of 5.0 μB per formula unit, and the values are for another. Spins are parallel out to 8.21 Å, and opposed in all of the Mn–Mn pairs at 8.27 Å and in all at 10.10 Å.", "This is the lowest state found from 11 collinear starts. The list's distances and energies, per Mn, are from rougher runs with fewer k-points, on the structure relaxed from parallel spins. With the two compared states relaxed and with the full k-points, this state lies 0.4 meV per Mn below parallel spins. In the rougher runs, an opposed order at +2.5 meV per Mn has a gap in r²SCAN+U+rVV10 that is 0.26 eV wider than parallel spins'. The list leaves out further states, from +2.5 up."]}}